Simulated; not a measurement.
{"subject": "A step of wet etching: the Ge–Ge bond of GeH₂(GeH₃)–GeH₃, attacked in water by H₂O₂, as an oxidant, with 6 further water molecules", "context": "The cluster is a free molecule that stands for one site of germanium, with no lattice to hold it. The etchant is met in peroxide baths. Clusters and etchants are crossed systematically, so this needn't be a workable etch, and one step's rate isn't a film's etch rate.", "cluster_smiles": "[GeH3][GeH2:1][GeH3:2]", "etchant_smiles": "[OH:3][OH:4]", "numbered_atoms": "1 is the centre, 2 leaves it, and 3 or an atom like it attacks, and parts from 4. Protons on N, O, S and halogens are free to move, so the names are of the starting forms.", "total_charge": 0, "method": {"search": "A learned potential (OrbMol-v2), with a correction for the solvent that we fitted to DFT, searched at random for the complexes, intermediates and saddles, with protons passing directly or by way of the other molecules. It kept only paths on which the named etchant breaks the named bond, though a water may bind the centre too, and which leave the cluster's other bonds whole. So an attack by another of the molecules, on another bond or on a capping group may be faster. Most of that search ran on a quicker network that we taught to copy the potential, which then refined the lowest. A further search sought only a 1,2-shift, in which the oxidant's O binds one end of the bond, and the other end moves on to it as the oxidant splits. All structures are closed shells, so no path by way of radicals, or of the solid's own electrons and holes, was searched.", "structures_and_vibrations": "B3LYP-D4 in PySCF, in a C-PCM continuum of water with SMD's radii (but at least 2 Å for metals), then converged the lowest candidates, followed each saddle downhill to both its ends by relaxations in short steps, and gave the vibrations, by differences of its forces. Its basis is def2-SVP on H to F, and def2-TZVP on heavier atoms without the main groups' f functions, with diffuse functions on N, chalcogens and halogens. Every structure, vibration and energy here is from DFT or beyond. ", "energies": "Final energies are single points by PySCF, in the def2-TZVPD basis with density fitting, in SMD's continuum of water at 25 °C, with SMD18's radii for Br and I and at least 2 Å for each metal. Elements past Kr have def2's scalar-relativistic core potentials, and there is no other relativity, no spin–orbit coupling and no counterpoise correction. The second continuum is C-PCM, with 1.2 times the van der Waals radii (1.32 Å for H, and at least 2.4 Å for metals) and no surface tensions. The values in a vacuum are on the same structures. There most ions with two or more negative charges don't bind their last electrons, which only the basis holds in. CCSD(T) is a composite estimate of its basis limit in a vacuum, with ωB97M-V's solvation energy added: Hartree–Fock in quadruple zeta, MP2's correlation extrapolated from triple and quadruple zeta (both by PySCF), and Psi4's DLPNO-CCSD(T) less its local MP2 in triple zeta, with its normal cut-offs, but for a tight one on pairs and looser ones on triples. The bases are jun-cc-pV(n+d)Z for H, B to F and Al to Cl, cc-pwCVnZ for the d block, and aug-cc-pwCVnZ less its highest diffuse shell for the heavier p block, with core potentials from Cu on. The d block's outer cores and the heavier p block's d shells are correlated, and other cores are frozen. On 14 small reactions of ours, the local approximation was 0.014 eV (0.6% of their mean size) from canonical CCSD(T) on average, and at most 0.04 eV (3%), and bound every complex a little too weakly.", "charges_and_bond_orders": "Charges, Wiberg's bond orders (both in intrinsic atomic orbitals) and frontier levels are ωB97M-V's in SMD. Atoms are numbered by their lines in that point's own structure, and angles are in degrees.", "free_energies": "A free energy adds to each method's energy the zero-point and thermal terms of a rigid rotor and harmonic oscillator, with Grimme's free-rotor entropy for soft modes, at 1 mol/L. Each state is the lowest arrangement that was found for it, with no symmetry number or entropy of conformers, so values are for one bond. Changes of conformer and of hydrogen bonds, the moves of protons away from an intermediate's centre or within the reactants' and products' complexes, and a metal's uptake of water are all taken to be fast.", "barriers_and_rates": "The barrier is the largest rise in free energy along the path, from the separate reactants, their complex, or any intermediate that is reached before that rise's top. B3LYP-D4, with estimated thermal terms, judges which minima off the path are so reached. But where such a minimum seemed deep enough to raise the barrier, and its way in lay within about 30 kJ/mol of that top, ωB97M-V at 25 °C settles it for all methods. Every method's barrier is along the path that is lowest by ωB97M-V, which needn't be its own lowest. Rates are Eyring's, with no tunnelling or recrossing. The continuum is that of pure water at 25 °C at every temperature, which is a rough stand-in for a hot or concentrated bath, and its own entropy is counted in the energy. Bringing molecules together costs a gas's entropy here, so a barrier from the separate reactants probably grows too fast with temperature, by roughly 15 kJ/mol in 100 K, and these rates give no reliable activation energy."}, "known_errors": "These calculations missed their check against measurements, in every method. On 31 measured rates of molecules in water, ωB97M-V's barriers are 13 kJ/mol (17%) off on average, which is over a hundredfold in rate. It orders 49 of 53 clearly different pairs of molecules' rates rightly, but its differences are about as far off as the measured ones are large. Against 19 etch rates of Si, Ge and their compounds, each taken as one site's barrier, it's 27 kJ/mol (30%) off, and orders only 16 of 21 clear pairs rightly, so it doesn't predict selectivities. Its 22 activation energies are 30 kJ/mol (51%) too low on average. No molecule tested an oxidation, fluoride's attack on Si, or any bond of Si or Ge but Si–O, and nothing tested HfO₂, ZrO₂, a low-k film or any III–V compound but AlN. For bonds of Ge, ωB97M-V rightly makes SiGe slower than Si in TMAH, but with a barrier 40 kJ/mol (46%) too high. That of Ge in H₂O₂ is 57 (83%) too high, which wrongly makes it slower than Si there, though it really etches far faster. In our oxidations by peroxides, ωB97M-V is on average 14 kJ/mol (about 12% of the barrier) above CCSD(T) at 100 highest saddles whose O–O is over 1.7 Å, by up to 49, but on average level with it at 292 shorter ones. So a barrier with a long O–O is probably too high, and its choice between two mechanisms with unlike O–O lengths is unreliable. The products' complex is the lowest oxidised form that was found, which may lie further steps beyond the last saddle. In our own tests, three new searches in place of the one, with an earlier and less thorough way of following them up, moved 102 barriers by 4 kJ/mol (6%) on average, 13 of them by over 10, and by at most 26. Converging and vibrating the structures again in a triple-zeta basis on every atom moved 21 smaller cases' barriers by 1.2 kJ/mol (1.4%) on average, and by at most 4. The forces leave out the grid's response. Adding it, on a finer grid, moved 34 structures' free energies by 0.3 kJ/mol on average (0.4% of a typical barrier), and by at most 3.", "separate_reactants": {"about": "The zero of every level is the cluster alone at 1 mol/L, and the etchant together with its waters at 1 mol/L, each in the continuum.", "cluster": {"centre": "Ge2", "centre's_charge": 0.15, "centre's_neighbours": [{"atoms": "Ge2–Ge3", "group": "GeH₃, which leaves", "length_ang": 2.437, "bond_order": 0.99, "charge": 0.28}, {"atoms": "Ge2–Ge1", "group": "GeH₃", "length_ang": 2.437, "bond_order": 0.99, "charge": 0.28, "angle_from_the_leaving_atom": 111}, {"atoms": "Ge2–H7", "group": "H", "length_ang": 1.546, "bond_order": 0.97, "charge": -0.08, "angle_from_the_leaving_atom": 110}, {"atoms": "Ge2–H8", "group": "H", "length_ang": 1.546, "bond_order": 0.97, "charge": -0.08, "angle_from_the_leaving_atom": 110}], "highest_filled_eV": -9.348, "lowest_empty_eV": 1.337}, "etchant_with_its_waters": {"molecules": "H₂O₂ + 6 H₂O", "highest_filled_eV": -10.468}}, "mechanism": "oxidation in one step", "lowest_path_found": [{"point": "the reactants' complex", "molecules": "Ge₃H₈ + H₂O₂ + 6 H₂O", "free_energy_at_25_C_kJ_per_mol": {"ωB97M-V": 23.0, "PBE0-D3(BJ)": 23.1, "r²SCAN-D4": 25.8, "LC-ωPBE-D3(BJ)": 19.8, "ωB97M-V in C-PCM": 42.0}, "energy_without_thermal_terms_by_ωB97M-V_kJ_per_mol": -25.5, "centre": "Ge2", "centre's_charge": 0.13, "centre's_neighbours": [{"atoms": "Ge2–Ge3", "group": "GeH₃, which leaves", "length_ang": 2.435, "bond_order": 1.0, "charge": 0.27}, {"atoms": "Ge2–Ge1", "group": "GeH₃", "length_ang": 2.436, "bond_order": 0.99, "charge": 0.27, "angle_from_the_leaving_atom": 110}, {"atoms": "Ge2–H15", "group": "H", "length_ang": 1.546, "bond_order": 0.97, "charge": -0.07, "angle_from_the_leaving_atom": 110}, {"atoms": "Ge2–H16", "group": "H", "length_ang": 1.536, "bond_order": 0.96, "charge": -0.08, "angle_from_the_leaving_atom": 110}]}, {"point": "saddle 1", "what": "Between the two ends of its descents, Ge2–O4 forms, Ge3–O4 forms, Ge2–Ge3 breaks and O4–O5 breaks.", "unstable_mode_per_cm": "546i", "that_mode_mostly_changes": ["O4–O5", "Ge3–O4", "Ge2–O4"], "free_energy_at_25_C_kJ_per_mol": {"ωB97M-V": 177.7, "PBE0-D3(BJ)": 168.7, "r²SCAN-D4": 135.5, "LC-ωPBE-D3(BJ)": 204.2, "ωB97M-V in C-PCM": 184.8}, "energy_without_thermal_terms_by_ωB97M-V_kJ_per_mol": 124.2, "centre": "Ge2", "centre's_charge": 0.3, "centre's_neighbours": [{"atoms": "Ge2–Ge3", "group": "GeH₃, which leaves", "length_ang": 2.541, "bond_order": 0.78, "charge": 0.27}, {"atoms": "Ge2–Ge1", "group": "GeH₃", "length_ang": 2.433, "bond_order": 0.98, "charge": 0.26, "angle_from_the_leaving_atom": 121}, {"atoms": "Ge2–O4", "group": "O(O)", "length_ang": 2.191, "bond_order": 0.28, "charge": -0.5, "hydrogen_bonds_accepted": 2, "angle_from_the_leaving_atom": 67}, {"atoms": "Ge2–H15", "group": "H", "length_ang": 1.588, "bond_order": 0.85, "charge": -0.15, "angle_from_the_leaving_atom": 87}, {"atoms": "Ge2–H16", "group": "H", "length_ang": 1.544, "bond_order": 0.95, "charge": -0.09, "angle_from_the_leaving_atom": 119}], "other_changing_bonds": [{"atoms": "Ge3–O4", "length_ang": 2.629, "bond_order": 0.18}, {"atoms": "O4–O5", "length_ang": 1.696, "bond_order": 0.7}]}, {"point": "the products' complex", "molecules": "Ge₃H₈O + 7 H₂O", "free_energy_at_25_C_kJ_per_mol": {"ωB97M-V": -325.4, "PBE0-D3(BJ)": -308.9, "r²SCAN-D4": -318.7, "LC-ωPBE-D3(BJ)": -322.3, "ωB97M-V in C-PCM": -311.9}, "energy_without_thermal_terms_by_ωB97M-V_kJ_per_mol": -381.2, "centre": "Ge2", "centre's_charge": 0.67, "centre's_neighbours": [{"atoms": "Ge2–Ge3", "group": "GeH₃(O), which leaves", "length_ang": 3.249, "bond_order": 0, "charge": 0.81}, {"atoms": "Ge2–Ge1", "group": "GeH₃", "length_ang": 2.433, "bond_order": 0.98, "charge": 0.28}, {"atoms": "Ge2–O4", "group": "O(Ge)", "length_ang": 1.84, "bond_order": 0.7, "charge": -0.89, "hydrogen_bonds_accepted": 2}, {"atoms": "Ge2–H15", "group": "H", "length_ang": 1.544, "bond_order": 0.94, "charge": -0.1}, {"atoms": "Ge2–H16", "group": "H", "length_ang": 1.543, "bond_order": 0.94, "charge": -0.1}]}], "barrier": {"at_25_C_kJ_per_mol": {"ωB97M-V": 177.7, "PBE0-D3(BJ)": 168.7, "r²SCAN-D4": 135.5, "LC-ωPBE-D3(BJ)": 204.2, "ωB97M-V in C-PCM": 184.8}, "range_over_the_methods_kJ_per_mol": 68.7, "that_range_as_percent_of_ωB97M-V's_barrier": 39, "by_ωB97M-V_it_runs": "from the separate reactants to saddle 1", "its_parts_by_ωB97M-V_kJ_per_mol": {"energy_in_a_vacuum": 111.4, "the_continuum": 12.8, "zero_point_energy": 0.4, "thermal_enthalpy": 1.1, "minus_T_times_entropy": 52.1}, "the_same_rise_by_the_structures'_B3LYP-D4_kJ_per_mol": 166.6}, "rates": [{"celsius": 25, "barrier_by_ωB97M-V_kJ_per_mol": 177.7, "log10_of_the_rate_per_second_with_1_mol_per_L_of_etchant": {"ωB97M-V": -18.3, "PBE0-D3(BJ)": -16.8, "r²SCAN-D4": -10.9, "LC-ωPBE-D3(BJ)": -23.0, "ωB97M-V in C-PCM": -19.6}, "log10_of_the_dilute_rate_constant_from_the_separate_reactants_by_ωB97M-V_L_per_mol_s": -18.3}, {"celsius": 80, "barrier_by_ωB97M-V_kJ_per_mol": 187.7, "log10_of_the_rate_per_second_with_1_mol_per_L_of_etchant": {"ωB97M-V": -14.9, "PBE0-D3(BJ)": -13.6, "r²SCAN-D4": -8.7, "LC-ωPBE-D3(BJ)": -18.8, "ωB97M-V in C-PCM": -15.9}}], "rival_saddles": [{"between_the_same_states_as": "saddle 1", "point": "saddle 2", "what": "Between the two ends of its descents, Ge2–O5 forms, Ge3–O5 forms, Ge2–Ge3 breaks, O4–O5 breaks, H21 moves from O6 to O9, H22 moves from O5 to O6, H28 moves from O9 to O10 and H31 moves from O10 to O4.", "unstable_mode_per_cm": "548i", "that_mode_mostly_changes": ["O4–O5", "Ge3–O5", "Ge2–O5"], "free_energy_at_25_C_kJ_per_mol": {"ωB97M-V": 179.4, "PBE0-D3(BJ)": 155.5, "r²SCAN-D4": 111.9, "LC-ωPBE-D3(BJ)": 210.6, "ωB97M-V in C-PCM": 186.6}, "energy_without_thermal_terms_by_ωB97M-V_kJ_per_mol": 132.1, "centre": "Ge2", "centre's_charge": 0.29, "centre's_neighbours": [{"atoms": "Ge2–Ge3", "group": "GeH₃(O), which leaves", "length_ang": 2.614, "bond_order": 0.66, "charge": 0.38}, {"atoms": "Ge2–Ge1", "group": "GeH₃", "length_ang": 2.471, "bond_order": 0.91, "charge": 0.25, "angle_from_the_leaving_atom": 95}, {"atoms": "Ge2–O5", "group": "OH(Ge)(O)", "length_ang": 2.293, "bond_order": 0.28, "charge": -0.44, "hydrogen_bonds_accepted": 0, "angle_from_the_leaving_atom": 58}, {"atoms": "Ge2–H15", "group": "H", "length_ang": 1.539, "bond_order": 0.96, "charge": -0.07, "angle_from_the_leaving_atom": 123}, {"atoms": "Ge2–H16", "group": "H", "length_ang": 1.541, "bond_order": 0.96, "charge": -0.08, "angle_from_the_leaving_atom": 111}], "other_changing_bonds": [{"atoms": "Ge3–O5", "length_ang": 2.383, "bond_order": 0.25}, {"atoms": "O4–O5", "length_ang": 1.793, "bond_order": 0.63}]}], "net_reaction": {"about": "That bond's reaction with the neutral reagent, between separate molecules in the continuum with no explicit water, each at 1 mol/L but for water, which is pure. The path's own products may differ from these, as by taking up water. Against eight measured equilibria, ωB97M-V's net reactions are 28 kJ/mol (109%) too favourable for the four in which HF replaces a borate's OH, and 6 (47%) off on average for the rest.", "smiles": "OO + [GeH3][GeH2][GeH3] >> O + [GeH3][O][GeH2][GeH3]", "free_energy_at_25_C_kJ_per_mol": {"ωB97M-V": -341.5, "PBE0-D3(BJ)": -325.2, "r²SCAN-D4": -334.5, "LC-ωPBE-D3(BJ)": -339.6, "CCSD(T)": -347.4, "ωB97M-V in C-PCM": -335.0}, "energy_without_thermal_terms_by_ωB97M-V_kJ_per_mol": -354.6}, "starts_in_the_search": 13742, "doubts": ["Some of these results are doubtful; see the notes after them."], "series": ["Ge–GeH₃, with H or GeH₃ on the centre, in which what changes is the number of GeH₃ groups on the centre", "Ge(GeH₃)–GeH₃, with H or OH on the centre, in which what changes is the number of OH groups on the centre", "Ge(GeH₃)–GeH₃, with H or F on the centre, in which what changes is the number of F groups on the centre", "MH₂ with two M′H₃ groups, one of which leaves, in which what changes is the elements M and M′", "GeH₂(GeH₃)–GeH₃ with each etchant"], "structures_ang": {"the separate cluster": ["Ge 0.078 -1.775 1.013", "Ge -0.942 0.286 0.205", "Ge 0.616 1.564 -1.163", "H 1.325 -1.458 1.865", "H -0.905 -2.591 1.881", "H 0.518 -2.656 -0.175", "H -2.202 -0.053 -0.624", "H -1.400 1.145 1.406", "H -0.028 2.865 -1.689", "H 1.074 0.728 -2.376", "H 1.867 1.945 -0.344"], "the reactants' complex": ["Ge -0.116 -3.126 -1.245", "Ge -1.116 -0.906 -1.269", "Ge -0.501 0.265 -3.313", "O 1.393 2.164 0.062", "O 1.662 2.106 1.476", "O 2.539 -0.085 -0.751", "O -0.505 0.938 2.621", "O -2.689 1.745 1.257", "O -1.155 3.020 -0.588", "O 2.465 -1.838 1.318", "O -0.009 -1.765 2.472", "H -0.330 -3.833 0.111", "H -0.743 -4.008 -2.347", "H 1.401 -3.042 -1.509", "H -2.655 -1.031 -1.188", "H -0.646 -0.105 -0.045", "H -1.118 1.681 -3.376", "H -0.987 -0.516 -4.552", "H 1.032 0.411 -3.412", "H -0.253 2.681 -0.378", "H 0.842 1.683 1.854", "H 2.494 -0.747 -0.011", "H 2.073 -0.499 -1.494", "H -0.251 -0.808 2.511", "H -0.575 1.237 3.540", "H -3.217 2.410 1.723", "H -1.348 1.231 2.179", "H -1.330 2.713 -1.491", "H -2.205 2.243 0.548", "H 3.093 -1.559 2.002", "H 1.577 -1.813 1.759", "H -0.609 -2.151 1.815", "H 1.786 1.303 -0.278"], "saddle 1": ["Ge -2.469 1.516 2.116", "Ge -0.322 0.748 2.963", "Ge 0.481 -1.627 2.544", "O 0.395 0.436 0.916", "O 0.520 1.551 -0.355", "O -0.612 0.519 -4.097", "O -1.708 1.264 -1.671", "O 2.297 0.330 -1.792", "O -1.213 -1.219 -0.562", "O 3.162 0.088 0.829", "O 0.496 -1.563 -2.646", "H -3.372 2.055 3.249", "H -3.223 0.358 1.427", "H -2.285 2.642 1.078", "H -0.619 0.308 4.460", "H 0.730 1.862 3.148", "H -0.780 -2.435 2.935", "H 1.062 -2.254 1.266", "H 1.533 -1.791 3.668", "H 1.204 1.097 -0.966", "H -0.377 1.473 -0.839", "H -0.162 -0.263 -3.699", "H 0.107 1.102 -4.386", "H -1.369 1.099 -2.585", "H -1.889 0.364 -1.328", "H 1.792 -0.458 -2.101", "H 2.806 0.040 -1.002", "H -0.641 -0.688 0.055", "H -1.620 -1.912 -0.021", "H 3.387 -0.760 1.240", "H 2.191 0.194 0.979", "H -0.141 -1.601 -1.888", "H 0.639 -2.476 -2.935"], "the products' complex": ["Ge -1.908 1.894 -2.828", "Ge -3.189 1.404 -0.818", "Ge -2.447 -0.068 1.982", "O -2.006 0.586 0.331", "O 0.863 -2.141 1.382", "O 3.717 -0.289 0.074", "O 0.414 1.929 0.420", "O 3.220 -3.042 0.316", "O -0.416 -1.230 -0.914", "O 1.656 0.503 -1.648", "O 1.878 0.375 2.088", "H -0.758 2.861 -2.499", "H -1.335 0.593 -3.416", "H -2.841 2.550 -3.865", "H -4.341 0.398 -1.027", "H -3.713 2.645 -0.066", "H -1.204 0.167 2.847", "H -3.670 0.730 2.464", "H -2.764 -1.560 1.795", "H 0.366 -1.893 0.569", "H 1.186 -1.281 1.732", "H 3.650 -1.271 0.092", "H 3.206 -0.008 0.865", "H 0.865 1.556 -0.373", "H -0.473 1.499 0.408", "H 3.025 -3.479 -0.527", "H 2.334 -2.809 0.696", "H -1.058 -0.584 -0.521", "H -0.940 -1.811 -1.485", "H 0.967 -0.185 -1.518", "H 2.423 0.195 -1.111", "H 1.984 0.751 2.974", "H 1.310 1.015 1.579"], "saddle 2": ["Ge -3.247 -1.327 -3.154", "Ge -2.176 -0.222 -1.221", "Ge 0.236 -1.053 -1.789", "O 0.140 1.203 1.530", "O -0.384 0.189 0.149", "O -0.422 -1.859 1.821", "O -1.257 0.139 3.590", "O 2.507 2.337 -1.070", "O 2.338 -2.053 1.906", "O 2.675 0.579 1.104", "O 0.022 3.312 -0.304", "H -3.136 -2.859 -3.018", "H -2.562 -0.901 -4.469", "H -4.743 -0.941 -3.225", "H -2.939 -0.687 0.033", "H -2.290 1.304 -1.403", "H -0.178 -2.019 -2.933", "H 1.130 -1.849 -0.829", "H 0.966 0.154 -2.397", "H 0.011 2.037 1.018", "H 0.551 -1.997 1.922", "H -0.428 -0.628 0.756", "H -0.700 -1.346 2.612", "H -0.771 0.307 4.411", "H -0.787 0.668 2.896", "H 2.412 1.809 -1.878", "H 2.649 1.673 -0.355", "H 2.543 -1.143 1.581", "H 2.621 -2.642 1.190", "H 3.240 1.015 1.760", "H 1.736 0.842 1.341", "H -0.643 2.959 -0.916", "H 0.887 2.996 -0.662"]}, "notes_on_the_results": {"doubts": ["By PBE0-D3(BJ) and r²SCAN-D4, saddle 2 is lower than saddle 1, so their own lowest path would cross that one."]}, "run_times": ["search by a learned potential (OrbMol-v2) plus a model of solvation, 3 runs (33 atoms): 460 to 708 s each on 32 vCPUs (AMD EPYC).", "convergence of saddles, with the descents to their ends, by B3LYP-D4 in C-PCM water, in PySCF, 3 runs (33 atoms): 1,664 to 3,150 s each on 16 vCPUs (AMD EPYC, Intel Xeon).", "relaxation of the lowest candidates by B3LYP-D4 in C-PCM water, in PySCF, 2 runs (33 atoms): 599 to 649 s each on 16 vCPUs (AMD EPYC).", "vibrations by B3LYP-D4 in C-PCM water, in PySCF, 4 runs (33 atoms): 1,027 to 1,491 s each on 32 vCPUs (AMD EPYC, Intel Xeon).", "def2-TZVPD single points in PySCF, in four functionals in SMD water, and in ωB97M-V also in C-PCM and a vacuum, 4 runs (33 atoms): 1,019 to 1,481 s each on 8 vCPUs (AMD EPYC, Intel Xeon).", "search by a learned potential (OrbMol-v2) plus a model of solvation, 4 runs (11 to 22 atoms): 83 to 848 s each on 16 vCPUs (AMD EPYC).", "relaxation of the lowest candidates by B3LYP-D4 in C-PCM water, in PySCF, 4 runs (3 to 12 atoms): 17 to 158 s each on 4 vCPUs (AMD EPYC, Intel Xeon).", "vibrations by B3LYP-D4 in C-PCM water, in PySCF, 3 runs (3 to 11 atoms): 7 to 227 s each on 4 vCPUs (AMD EPYC).", "relaxation of the lowest candidates by B3LYP-D4 in C-PCM water, in PySCF (22 atoms): 221 s on 8 vCPUs (AMD EPYC).", "vibrations by B3LYP-D4 in C-PCM water, in PySCF, 2 runs (12 to 22 atoms): 108 to 332 s each on 16 vCPUs (AMD EPYC, Intel Xeon).", "search by a learned potential (OrbMol-v2) plus a model of solvation, 2 runs (3 to 4 atoms): 10 to 60 s each on 4 vCPUs (AMD EPYC).", "def2-TZVPD single points in PySCF, in four functionals in SMD water, and in ωB97M-V also in C-PCM and a vacuum, 5 runs (3 to 22 atoms): 18 to 386 s each on 4 vCPUs (AMD EPYC, Intel Xeon)."]}